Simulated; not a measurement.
{"formula": "Cs2CdSn3Se8", "space_group": "P2_12_12_1", "property": "point defect", "of": {"defect": "Cs on Cd's site"}, "method": {"name": "HSE06 supercell at one k-point, with the atoms held where r²SCAN+rVV10 left them after a search in PBEsol, and corrected for its size", "program": "VASP 6.6.1, with our DFT code for the band gap and the permittivities, and pydefect 0.10.1 for the correction", "known_error": "This sort of defect wasn't checked systematically, but donors' levels deeper than 0.1 eV were 0.3 eV from measured ones on average, and anion vacancies' 0.5 eV; it binds localised holes less deeply than our study in r²SCAN, by up to 2 eV in the widest gaps."}, "notes": ["Charges from +3 to −1 were calculated, in a supercell of 112 atoms whose images lie 15.0 Å apart. There, at one mean-value k-point, away from Γ, VASP relaxed 21 defect structures with PBEsol, and then, with r²SCAN+rVV10, the best at each charge that the defect held. A relaxation stops, often at its first step in the second functional, once it is predicted to gain under 4 meV more in the first or 8 meV in the second, and that gain is counted. One that runs out of steps may have up to 50 meV left. The size correction (after Kumagai and Oba) uses a static permittivity taken as 7.8 to 11.7 by axis. In our DFT code's perturbation theory with r²SCAN a polar vibration is too near zero in frequency to fix the permittivity, and that vibration is taken as real and very soft.", "This Cs has no valence electron left to give once the defect's charge is −1, so at +1 and +3 the further holes are on the host's atoms. Only the nearest neighbours are listed, so longer bonds may be left out.", "The remaining notes are on the crystal's structure and ground state.", "The gap in r²SCAN+rVV10 is typically 20 to 30% too narrow, by our tests."], "values": {"host_band_gap_eV": 2.02, "stable_charges": null, "transition_levels": [{"charges": "+3/+1", "above_valence_band_eV": null, "below_conduction_band_eV": null}, {"charges": "+1/-1", "above_valence_band_eV": 1.0, "below_conduction_band_eV": 1.02}]}, "structure": {"cell": {"a": 7.962, "b": 12.67, "c": 18.559}, "sites": [["Cs", "4a", 0.2442, 0.1844, 0.1565], ["Cs", "4a", 0.249, 0.8787, 0.0499], ["Cd", "4a", 0.0169, 0.9978, 0.3461], ["Sn", "4a", 0.0077, 0.479, 0.6535], ["Sn", "4a", 0.2341, 0.4258, 0.9847], ["Sn", "4a", 0.2393, 0.4433, 0.3231], ["Se", "4a", 0.0088, 0.1163, 0.9499], ["Se", "4a", 0.0151, 0.107, 0.7376], ["Se", "4a", 0.0253, 0.8751, 0.2298], ["Se", "4a", 0.0337, 0.8682, 0.4587], ["Se", "4a", 0.2358, 0.6323, 0.1588], ["Se", "4a", 0.2352, 0.6239, 0.9542], ["Se", "4a", 0.2411, 0.8596, 0.8506], ["Se", "4a", 0.2411, 0.6418, 0.3546]], "relaxed_in": "r²SCAN+rVV10", "starting_structure": "a measured one from the Crystallography Open Database"}, "ground_state": {"method": "r²SCAN+rVV10", "program": "our DFT code", "energy_above_hull_meV_per_atom": 0, "magnetic_order": "none"}, "notes_on_the_results": {"notes": ["VASP then ran HSE06 on five of the defect's structures and on the perfect cell, with the atoms held. Those are the states that were stable in r²SCAN or might become so, and the hybrid hasn't tested any other charge. The valence-band top is the perfect cell's highest level, moved by r²SCAN's step from its k-point to the true top, and the gap of 2.0 eV is HSE06's by our DFT code. These values leave out spin–orbit coupling, which narrows the ground state's gap by 0.08 eV.", "As the Fermi level rises through the gap, the defect's charge seems to go from +3 to +1, then −1. (+3/+1) isn't settled: at a charge of +2, no state was found that holds its electron, but with a calculated band mass of 0.25 free-electron masses that would be bound too tightly for a hydrogen-like model. Whatever that state's energy, the charges +3 and +1 cross 0.25 eV above the valence-band top and 1.76 eV below the conduction-band bottom. The charge of +1 may not be stable at all, since the state at a charge of +2 may lie lower. (+1/−1) lies 1.00 eV above the valence-band top and 1.02 eV below the conduction-band bottom. It takes more than one electron at once (negative U), and there the charge 0 lies 0.15 eV higher.", "Counting from the valence-band top, the study from r²SCAN+rVV10's energies, in the same gap, has (+3/+1) unsettled at 0.19 eV; (+1/0) at 0.84 eV; (0/−1) at 1.03 eV. That study's energy at a charge of 0 isn't plain r²SCAN's, whose self-interaction tends to spread a carrier. The trapped hole's energy is taken from its orbital, as calculated in the same structure without that carrier.", "At a charge of −1, it has 7 Se at 3.22 to 3.82 Å and 1 Sn at 3.71 Å, where Cd had 4 Se at 2.65 Å, and lies 1.1 Å off the site, and one Se atom has moved 1.0 Å away from the defect's site. At a charge of +1, it has 6 Se at 3.29 to 3.96 Å and 1 Sn at 3.88 Å, where Cd had 4 Se at 2.65 Å and 1 Sn at 3.92 Å, and lies 1.3 Å off the site, and one Se atom has moved 2.0 Å away from the defect's site, and two Se have formed a bond of 2.35 Å. At a charge of +3, it has 7 Se at 3.40 to 3.64 Å and 1 Sn at 3.81 Å, where Cd had 4 Se at 2.65 Å and 1 Sn at 3.92 Å, and lies 1.5 Å off the site, and 2 Se atoms have moved 1.6 to 1.8 Å away from the defect's site, and two Se have formed a bond of 2.37 Å.", "With self-interaction taken out, the study in r²SCAN traps a hole 1.03 eV from the valence-band top, at a charge of 0. Methods can differ by half an eV or more on such a carrier, even on one structure."]}, "run_times": {"this_property": ["Our DFT code, r²SCAN single point, 2 runs (56 atoms): 22 s (6 k-points) and 2.6 min (24 k-points) on 16 vCPUs.", "Our DFT code, r²SCAN single point with band energies, 3 runs (56 atoms, 6 k-points): from 2.4 min (bands at 27 k-points) to 6.4 min (bands at 14 k-points) on 16 vCPUs (Intel Xeon), summing to 13 min.", "Our DFT code, HSE06 single point with band energies (56 atoms, 4 k-points, bands at 1 k-point): 24 min on 32 vCPUs (Intel Xeon).", "Our DFT code, r²SCAN single point with band energies (56 atoms, 18 k-points, bands at 4 k-points): 55 s on 16 vCPUs (AMD EPYC).", "Our DFT code, r²SCAN DFPT Γ-point phonons, permittivity and Born charges with their ground state (56 atoms, 12 k-points, 24-point k-mesh for the density and further k-points of its own for the field's response): 31 min on 16 vCPUs (AMD EPYC).", "pydefect, finite-size charge corrections, 34 runs: 2 to 5 s each on 4 vCPUs, summing to 93 s.", "Its runs, timed or not, include those on the perfect crystal, and the semilocal search for the defect's structures."]}}